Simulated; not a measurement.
{"formula": "Mg3Pt2Al", "space_group": "Fd-3m", "property": "orbital make-up of the electronic states", "method": {"name": "r²SCAN, with Löwdin's projections of the states", "program": "our DFT code", "known_error": "In our tests on 61 crystals, our DFT code and VASP agreed within 0.05 eV on a centre and 1 point on a share nine times in ten, but another choice of orbitals often changes a share by 10 to 60% of itself, and typically moves a centre by 0.1 eV, or by 0.3 for an early metal's d and 0.7 for a metal's p."}, "notes": ["Our DFT code projects the states on free atoms' orbitals, made orthogonal by Löwdin's method, and our own script averages over energy, so counts and shares are approximate.", "A shell's centre is the mean energy of the middle 80% of its filled states, over all its element's atoms, and its marks are the means around their 10% and 90% points. Its count includes its share of the bonds, so a formally empty shell has one too.", "Energies are from the Fermi level, and states are counted down to −12 eV, or −17 for Al 3p. A shell may have gaps between its marks, so its centre is a mean and needn't be a level. Weight in a distant band can pull a mark far out, and the centre too.", "Densities of states are of both spins, and are converged to about 5%, except beside narrow peaks and in dips. Those at the Fermi level are averaged over about 0.1 eV, so beside a steep edge they take in its tail.", "These states are calculated without spin–orbit coupling, which would split Pt 5d."], "caution": "Some of these results are doubtful; see the notes after them.", "structure": {"origin_choice": 2, "cell": {"a": 11.81}, "sites": [["Mg", "48f", 0.4271, 0.125, 0.125], ["Pt", "32e", 0.2154, 0.2154, 0.2154], ["Al", "16c", 0, 0, 0]], "relaxed_in": "r²SCAN", "starting_structure": "a measured one from the Crystallography Open Database"}, "values": {"filled_shells": {"Pt 5d": {"electrons_per_atom": 9.3, "centre_eV": -3.7, "lower_mark_eV": -5.3, "upper_mark_eV": -2.3}, "Al 3p": {"electrons_per_atom": 2.7, "centre_eV": -4.07, "lower_mark_eV": -6.9, "upper_mark_eV": -0.5}}, "states_at_the_fermi_level_per_eV_per_atom": 0.37, "mean_states_per_eV_per_atom_in_ranges_from_the_fermi_level": {"−1.5 to 0 eV": 0.31, "−0.3 to 0 eV": 0.39, "0 to 0.3 eV": 0.31, "0 to 1.5 eV": 0.25}, "shares_at_the_fermi_level_percent": {"Al 3p": 27, "Pt 5d": 21, "the rest": 51}, "states_at_the_fermi_level_per_eV_per_atom_of_its_element": {"Pt 5d": 0.24, "Al 3p": 0.6}}, "ground_state": {"method": "r²SCAN", "program": "our DFT code", "energy_above_hull_meV_per_atom": 0, "magnetic_order": "none"}, "notes_on_the_results": {"notes": ["Within 1.5 eV of the Fermi level the density of states, per eV and atom and averaged over about 0.1 eV, is highest (0.43) at −0.25 eV. It stays above half of that from −0.78 to +0.88 eV. Within 1.5 eV of the Fermi level it is lowest (0.17) at −0.90 eV.", "The rest of the states lies in shells that aren't named, such as most elements' outer s, or in no orbital, as between the atoms. At the Fermi level it is so large that the named shells are a poor description. Most metals' empty p shells aren't projected on, so their neighbours' counts and shares take in part of that weight."]}, "run_times": {"this_property": ["Our DFT code, r²SCAN single point with density of states (24 atoms, 5×5×5 k-mesh, 10×10×10 k-mesh for the density of states): 23 s on 16 vCPUs (AMD EPYC)."]}}